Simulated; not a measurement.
{"formula": "AgAu6Sn2", "space_group": "C2/m", "property": "Bader charges", "method": {"name": "r²SCAN, with Bader's analysis of the density", "program": "our DFT code", "known_error": "In our tests on over 100 crystals, our DFT code's and VASP's mean charges of an element differed by 0.01 e in the median, and by about 0.3 e at most, in perchlorates, where our DFT code's match a calculation with all the electrons."}, "notes": ["Sites are numbered by element in the order of the structure's list, and are given only where an element's atoms differ by 0.05 e or more.", "A Bader charge is not an oxidation state: in a salt it's usually smaller, and in an alloy it also counts how the atoms share the space.", "Our own script averages the atoms' charges, and gives any maximum of the density on a bond between two like atoms of a non-metal or metalloid to those atoms.", "Electrons between the atoms, as in an electride, count as an atom's unless the density has a maximum there.", "The values leave out spin–orbit coupling."], "values": {"mean_charges_e": {"Ag": 0.17, "Au": -0.29, "Sn": 0.79}, "charges_of_unlike_sites_e": {"Au1": -0.25, "Au2": -0.31}, "mean_basin_volumes_Å3": {"Ag": 16.3, "Au": 20.6, "Sn": 20.0}}, "structure": {"cell": {"a": 9.541, "b": 7.735, "c": 4.998, "beta": 102.69}, "sites": [["Ag", "2a", 0, 0, 0], ["Au", "4i", 0.1539, 0, 0.5794], ["Au", "8j", 0.081, 0.3097, 0.29], ["Sn", "4i", 0.3173, 0, 0.1484]], "relaxed_in": "r²SCAN", "starting_structure": "a calculated one from the Alexandria database"}, "ground_state": {"method": "r²SCAN", "program": "our DFT code", "energy_above_hull_meV_per_atom": 118, "magnetic_order": "none"}, "run_times": {"this_property": ["Our DFT code, r²SCAN single point with Bader charges (9 atoms, 490 k-points): 22 s on 16 vCPUs (Intel Xeon)."]}}